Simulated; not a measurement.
{"material": "amorphous Ti₅₃Ga₃₀Si₁₇ oxide", "nominal_atomic_percent": {"Ga": 10.53, "O": 64.91, "Si": 5.96, "Ti": 18.6}, "how_its_cells_were_made": "The learned potential PET-MAD-S 1.6 cooled 6 melts of about 98 atoms (starting temperature 3100 to 3600 K) at 68 to 78 K/ps, with its pressure corrected to DFT's, to 45% of their starting temperature, and then to 300 K in a few ps. VASP, in r²SCAN+rVV10 without spin, then relaxed each glass's atoms and volume at 0 K. Springs kept the hot anions from pairing. So fast a quench leaves more disorder than a real glass has, and the composition may really crystallise or unmix.", "cell": "Number 3 of 6. One cell's values scatter about the glass's.", "atoms_in_the_cell": {"Ga": 10, "O": 63, "Si": 6, "Ti": 18}, "structure": {"method": "A learned potential's quench, last relaxed in r²SCAN+rVV10 by our DFT code.", "cubic_cell_side_angstrom": 10.453, "positions_angstrom": {"Ga": [[8.08, 5.81, 9.12], [4.35, 7.43, 5.46], [9.43, 2.04, 1.61], [5.27, 0.9, 1.02], [9.53, 6.69, 1.97], [2.14, 6.03, 6.79], [4.3, 1.18, 6.72], [4.23, 3.33, 2.68], [0.11, 4.28, 0.28], [1.45, 3.67, 3.21]], "O": [[1.77, 3.73, 9.99], [8.49, 1.24, 8.08], [5.31, 8.12, 6.9], [2.09, 10.1, 3.19], [2.65, 2.26, 3.13], [4.82, 9.49, 2.07], [10.12, 8.37, 1.57], [2.35, 7.69, 2.23], [7.5, 6.59, 7.61], [5.94, 7.14, 1.29], [6.8, 4.76, 10.1], [5.92, 1.07, 5.59], [4.85, 3.21, 7.13], [6.95, 10.12, 3.55], [9.39, 2.69, 10.32], [1.09, 1.58, 5.05], [7.62, 9.15, 1.4], [5.14, 4.17, 1.32], [2.65, 4.92, 2.56], [2.69, 1.81, 7.7], [5.38, 7.24, 9.38], [8.27, 7.25, 10.25], [10.18, 9.8, 7.19], [7.39, 3.48, 7.99], [7.79, 8.68, 5.98], [8.42, 1.08, 5.3], [4.39, 3.71, 4.42], [2.56, 8.0, 5.08], [0.47, 6.42, 6.21], [2.72, 7.29, 7.98], [10.3, 9.15, 4.49], [9.67, 4.88, 9.07], [0.33, 2.05, 8.13], [8.78, 5.07, 1.41], [6.03, 1.3, 7.99], [1.94, 4.22, 7.26], [6.79, 4.86, 3.08], [3.9, 10.1, 7.95], [3.5, 0.59, 5.18], [4.17, 2.2, 9.57], [9.02, 10.19, 10.09], [0.3, 6.58, 3.57], [0.86, 4.26, 4.81], [5.24, 7.83, 3.98], [0.72, 5.94, 1.0], [0.26, 3.3, 1.95], [3.32, 6.2, 0.42], [7.13, 9.07, 8.48], [9.64, 3.41, 6.59], [4.48, 4.64, 9.11], [1.29, 0.17, 9.61], [3.26, 9.01, 10.16], [5.35, 1.76, 2.66], [6.33, 5.94, 5.34], [3.82, 5.77, 6.01], [7.86, 2.51, 2.47], [8.85, 5.31, 4.79], [7.88, 7.18, 3.29], [5.85, 10.03, 10.27], [9.7, 0.37, 2.09], [6.6, 1.98, 10.41], [6.93, 3.32, 5.3], [3.37, 0.75, 0.86]], "Si": [[10.41, 5.65, 4.91], [9.18, 9.61, 1.19], [7.46, 5.84, 4.19], [2.35, 0.98, 4.17], [6.94, 8.03, 7.21], [2.22, 6.17, 1.59]], "Ti": [[0.9, 2.81, 6.46], [10.2, 0.35, 8.67], [6.77, 8.2, 10.37], [6.77, 1.35, 3.91], [5.26, 4.39, 5.73], [9.23, 3.17, 8.41], [4.01, 8.29, 8.57], [3.17, 9.45, 1.54], [7.24, 4.06, 1.57], [5.77, 3.19, 9.03], [2.96, 3.5, 8.73], [7.11, 0.47, 9.18], [3.03, 0.55, 9.36], [5.04, 5.76, 0.19], [9.16, 9.84, 5.67], [7.28, 2.06, 6.51], [1.35, 8.33, 3.86], [6.38, 8.42, 2.84]]}}, "density": {"method": "The volume that VASP's r²SCAN+rVV10 gave after the learned potential's quench.", "known_error": "It was 4% from the measured density (root mean square) in 45 oxide glasses and dense films.", "g_per_cm3": 3.98}, "thermal_conductivity": {"method": "Calculated by the harmonic theory of Allen and Feldman, in r²SCAN+rVV10 without spin, by our plane-wave PAW DFT code. That relaxed the cell's atoms again at its volume, to 0.003 eV/Å, and found its force constants by perturbation theory, at 500 eV and Γ. They were interpolated to 4×4×4 wavevectors, with the long-ranged forces of the Born charges. A mode's diffusivity sums its couplings to the others by the heat flux, and we gave that sum's delta function a Gaussian's standard deviation of 1.3 meV, which is four spacings of the lower half of the modes. The modes have Bose–Einstein statistics, and the structure is frozen at every temperature. Anharmonicity, the long free paths of sound waves, any electrons' heat and a film's interfaces are left out.", "known_error": "It usually reads low, and it failed its check on films. For about 55 bulk oxide glasses at room temperature, it gave a median 0.8 of the measured value, and 0.65 to 1.1 for eight in ten. About a quarter of those were measured as diffusivities, which we multiplied by our own heat capacities. For 19 oxide and nitride films the median was 0.8 too, but that range was 0.5 to 1.6, and it predicted the changes between one laboratory's films no better than assuming none. In–Zn and In–Ga–Zn oxides read 0.45 to 0.75, and no oxide of Hf or Zr could be checked. Other temperatures are nearly unchecked, and the cold values can be much lower still, as Si₃N₄'s was at 100 K.", "at_300_k_w_per_m_k": 0.96, "along_x_y_and_z_at_300_k_w_per_m_k": [0.952, 0.961, 0.966], "by_temperature_w_per_m_k": {"100 K": 0.464, "150 K": 0.653, "200 K": 0.789, "250 K": 0.888, "300 K": 0.96, "400 K": 1.05, "500 K": 1.11, "600 K": 1.14}}, "dielectric_response": {"method": "Perturbation theory in r²SCAN+rVV10 by our DFT code, on a shifted 2×2×2 mesh, with the ions' part from the harmonic modes at Γ. One soft mode can dominate that part in a cell.", "known_error": "These weren't themselves checked against measurements. In 356 oxide cells both constants were a median 2% above those of a method in VASP, whose static constant erred by about 25% against measured oxides. That one was 1.6 to 1.8 times too high for five of nine films with much La or Zr, and only 0.4 to 0.6 of the four highest measured constants, those of Nb₂O₅, SrTa₂O₆, LaLuO₃ and a bismuth borate.", "electronic_dielectric_constant": 4.21, "static_dielectric_constant": 21.4, "mean_born_charges_e": {"Ga": 3.32, "O": -2.22, "Si": 3.74, "Ti": 4.67}}, "run_times": ["r²SCAN+rVV10 relaxation, perturbation theory with a field and Allen–Feldman sums in our DFT code (97 atoms): 482 s on 16 vCPUs (AMD EPYC)."]}